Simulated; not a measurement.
{"formula": "YbPO4", "space_group": "I4_1/amd", "property": "the electronic and static permittivities, Born charges and optical vibrations at Γ", "method": {"name": "the dielectric response, starting from the crystal as relaxed in r²SCAN+rVV10", "program": "our DFT code", "run_in": "r²SCAN+rVV10, with HSE06's ε∞", "as_run": ["Our DFT code calculated the vibrations at Γ and the Born charges in r²SCAN+rVV10, from the forces and the Berry phases with atoms moved, for the relaxed crystal, in its magnetic order and averaged over that order's domains. Perturbation theory here doesn't take that functional with spin, so the electronic permittivity is HSE06's, on the same structure. In our tests HSE06's electronic permittivity was 5% below the measured one in MnO, and 7 to 25% below PBEsol+U's in four oxides."], "by_quantity": ["birefringence: HSE06, on the structure from r²SCAN+rVV10, of the electrons alone, at long wavelengths; in size", "electronic permittivity: HSE06, on the structure from r²SCAN+rVV10", "refractive index: HSE06, on the structure from r²SCAN+rVV10, of the electrons alone, at long wavelengths"], "in_general": "Perturbation theory gives the electronic permittivity and, except in most magnets, the Born charges. Where it can't take the ground state's functional, another stands in. Harmonic vibrations give the ions' part. Against measurements, r²SCAN's electronic permittivity was typically 5% off (HSE06's 2%), at worst 31% high or 66% low, and the top frequency 3%. Across 120 crystals, r²SCAN's static permittivity was typically 4% off below 20, and 21% above. Our DFT code gives the electrons' response and force constants. A repeat uses VASP. Our own scripts take slopes where runs give only forces or Berry phases, impose symmetry and sum rules, find the modes, and apply Gonze and Lee's formulas."}, "notes": ["Our DFT code calculated the vibrations at Γ and the Born charges in r²SCAN+rVV10, from the forces and the Berry phases with atoms moved, for the relaxed crystal, in its magnetic order and averaged over that order's domains. Perturbation theory here doesn't take that functional with spin, so the electronic permittivity is HSE06's, on the same structure. In our tests HSE06's electronic permittivity was 5% below the measured one in MnO, and 7 to 25% below PBEsol+U's in four oxides."], "values": {"electronic_permittivity": "3.09 (in HSE06, on the structure from r²SCAN+rVV10)", "static_permittivity": 9.6, "refractive_index": "1.757 (in HSE06, on the structure from r²SCAN+rVV10)", "birefringence": "0.097 (in HSE06, on the structure from r²SCAN+rVV10)", "lowest_optical_vibration_at_Γ_in_cm⁻¹": "104 (in r²SCAN+rVV10)", "highest_vibration_at_Γ_without_the_longitudinal_shift_in_cm⁻¹": "1068 (in r²SCAN+rVV10)", "highest_vibration_at_Γ_with_the_longitudinal_shift_in_cm⁻¹": 1217}, "structure": {"origin_choice": 2, "cell": {"a": 6.797, "c": 5.959}, "sites": [["Yb", "4a", 0, 0.75, 0.125], ["P", "4b", 0, 0.25, 0.375], ["O", "16h", 0, 0.0734, 0.2133]], "relaxed_in": "r²SCAN+rVV10", "starting_structure": "a measured one from the Crystallography Open Database"}, "notes_on_the_results": {"notes": ["Electronic permittivity ε∞, with the ions held: 2.97 in the plane of a and b and 3.32 along c, with a mean of 3.09. Well below the gap and above the vibrations, the mean gives a refractive index of 1.757, and the birefringence is 0.097, with the higher index for a field along c.", "Born charges in e, as means over directions: Yb +4.05 (principal values +3.82, +3.82 and +4.53), P +3.89 (principal values +3.37, +3.37 and +4.91), O −1.99 (principal values −2.94, −1.98 and −1.04).", "Static permittivity, with the ions free and the cell held: 8.06 in the plane of a and b and 12.7 along c, with a mean of 9.62. Of the 6.53 that the ions add to the mean, 2.64 comes from the vibration at 239 cm⁻¹ (kinetic energy 57% O and 34% Yb), 2.54 from that at 201 cm⁻¹ (50% O, 34% Yb and 17% P) and 0.53 from that at 995 cm⁻¹ (60% O and 40% P). The polar vibrations' mean frequency, weighted by what each adds and taken over inverse squares, is 241 cm⁻¹.", "Optical vibrations at Γ, without the longitudinal shift, run from 104 to 1068 cm⁻¹, and number 33. The lowest one's kinetic energy is 100% O, and the highest one's 61% O and 38% P. With the field that a long polar wave brings, the highest frequency in any direction is 1217 cm⁻¹, and that vibration's kinetic energy is 53% O and 47% P.", "For comparison, the crystal was relaxed again and calculated wholly in PBEsol, with a U of 5.4 eV on Yb, without dispersion forces. Its volume there is 0.4% larger. That gives a mean electronic permittivity of 3.46 and a static one of 9.63, with the lowest vibration at 110 cm⁻¹."]}, "run_times": {"this_calculation": ["Our DFT code, r²SCAN+rVV10 finite-difference Γ-point phonons with their ground state (12 atoms, 192 k-points, spin-polarised): 22 min on 16 vCPUs (AMD EPYC).", "Our DFT code, r²SCAN+rVV10 single point with Berry-phase polarisation, 11 runs (12 atoms, 7×7×7 k-mesh, spin-polarised): 35 s to 3.0 min each on 16 vCPUs (AMD EPYC), summing to 23 min.", "Our DFT code, HSE06 single point (12 atoms, 4×4×4 k-mesh, spin-polarised): 3.0 min on 16 vCPUs (AMD EPYC).", "Our DFT code, HSE06 DFPT permittivity and Born charges with their ground state (12 atoms, 4×4×4 k-mesh, spin-polarised): 7.3 min on 32 vCPUs (AMD EPYC).", "Our DFT code, PBEsol+U single point, 5 runs (spin-polarised): from 13 s (24 atoms, 16 k-points, light settings) to 25 s (12 atoms, 256 k-points) on 4 vCPUs (AMD EPYC), summing to 98 s.", "Our DFT code, PBEsol+U single point (24 atoms, 144 k-points, spin-polarised): 40 s on 16 vCPUs (AMD EPYC).", "Our DFT code, PBEsol+U search for the lowest filling of the orbitals, 2 runs (24 atoms, 16 k-points, spin-polarised, light settings): 11 to 42 s each on 4 vCPUs (AMD EPYC).", "Our DFT code, PBEsol+U relaxation (24 atoms, 32 k-points, spin-polarised, 6 steps): 52 s on 16 vCPUs (AMD EPYC).", "Our DFT code, PBEsol+U single point with band energies (12 atoms, 256 k-points, bands at 72 k-points, spin-polarised): 18 s on 16 vCPUs (AMD EPYC).", "Our DFT code, PBEsol+U single point with band energies (12 atoms, 256 k-points, bands at 11 k-points, spin-polarised): 24 s on 4 vCPUs (AMD EPYC).", "Our DFT code, PBEsol+U DFPT Γ-point phonons, permittivity and Born charges with their ground state (12 atoms, 96 k-points, 384-point k-mesh for the field's response in a reduced basis, spin-polarised): 5.7 min on 16 vCPUs (AMD EPYC).", "Together these used 19 vCPU-hours."]}}